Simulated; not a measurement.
{"formula": "LiPaPt6", "space_group": "P4/mmm", "property": "electric field gradients and quadrupole couplings", "method": {"name": "r²SCAN", "program": "dft", "known_error": "These runs use's own PAW data, which differ from the ground state's."}, "notes": ["The gradients are for atoms at rest. Vzz is the tensor's principal value of largest size. A coupling is the size of eQVzz/h, for the isotope's tabulated quadrupole moment Q (Stone, IAEA, INDC(NDS)-0833, 2021). A site's number counts its element's sites in the structure's order.", "Spin–orbit coupling is left out, which can move the gradients at and beside Pa and Pt. In our tests it moved some heavy elements' by next to nothing, and Bi's in Bi₂Se₃ by over half.", "The remaining notes are on the crystal's structure and ground state.", "Few compounds of Pa have been made, so a missing competing phase is likelier than usual.", "DFT can miss strong correlation in the 5f bands of protactinium, so the real states at the Fermi level may be quite different."], "caution": "Some of these results are doubtful; see the notes after them.", "values": {"sites": {"Li": {"Vzz_1e21_V_per_m2": 0.01}, "Pa": {"Vzz_1e21_V_per_m2": null}, "Pt1": {"Vzz_1e21_V_per_m2": 26.7, "asymmetry": 0.08, "Vzz_axis": "at right angles to c (towards a neighbouring Pa)"}, "Pt2": {"Vzz_1e21_V_per_m2": -12.3, "asymmetry": 0.04, "Vzz_axis": "at right angles to c"}}}, "structure": {"cell": {"a": 5.69, "c": 4.007}, "sites": [["Li", "1a", 0, 0, 0], ["Pa", "1c", 0.5, 0.5, 0], ["Pt", "2f", 0, 0.5, 0], ["Pt", "4k", 0.2442, 0.2442, 0.5]], "relaxed_in": "r²SCAN", "starting_structure": "a calculated one from the Alexandria database"}, "ground_state": {"method": "r²SCAN", "program": "dft", "energy_above_hull_meV_per_atom": 0, "magnetic_order": "none"}, "notes_on_the_results": {"notes": ["In 10²¹ V/m², Vzz comes out as −12.8 (asymmetry 0.00) at Pa. That isn't given as a value, since the f shell may be partly filled, and this calculation can't be relied on for which of its orbitals are filled.", "By Löwdin's projections in the DFT code, Pt1's d orbitals hold 8.95 electrons, and dxy + dx²−y² − (dxz + dyz)/2 − dz² is +0.17, with z along the axis of Vzz; Pt2's d orbitals hold 8.94 electrons, and dxy + dx²−y² − (dxz + dyz)/2 − dz² is +0.03, with z along the axis of Vzz. These counts move charge from anions to cations, so they compare only between sites with like neighbours, and to about 0.03 electron. A positive imbalance makes Vzz more positive, but uneven p orbitals, which aren't counted, often outweigh it.", "The gradient at Pt1 and Pt2 is what is left of large parts that cancel.", "At Li, a coarser mesh of k-points may change the gradient by up to a quarter, or by 0.04 × 10²¹ V/m² where it is small.", "We haven't compared a gradient at Pt1 and Pt2 with measurement, so the known error doesn't cover it.", "At Li the asymmetry comes out as 0.00, and 7Li's coupling and highest NQR line as 0.012 and 0.006 MHz. Only Vzz is given as a value, and it shows only that the gradient is near zero, since in a metal so small a one may be mostly the k-mesh's noise."]}, "run_times": {"this_property": ["r²SCAN single point with electric field gradients (8 atoms, 3,000 k-points): 2.2 min on 4 vCPUs (Intel Xeon).", "r²SCAN single point with electric field gradients on a coarser k-mesh as a check (8 atoms, 1,408 k-points): 30 s on 4 vCPUs (Intel Xeon).", "r²SCAN single point (8 atoms, 648 k-points): 34 s on 4 vCPUs (Intel Xeon).", "Together these used 13 vCPU-minutes."]}}